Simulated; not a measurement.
{"formula": "Mg2Ag5In5", "space_group": "Pmmm", "property": "relaxed structure and formation energy", "method": {"name": "r²SCAN", "program": "dft", "known_error": "On alloys and other crystals with few anions or none in our tests, it missed measured formation enthalpies by 0.05 eV per atom and volumes by 1.5% on average. Its competing phases and elements may have used any of our builds. Put on one zero, their energies agreed within 0.13 meV per atom in nine of ten, but about one magnetic run in fifty ended in another state."}, "notes": ["A learned potential took the relaxation's first steps, and DFT finished it. No distortion of lower symmetry was looked for, except any that an order of spins or orbitals brings, so the crystal may be unstable against one.", "The hull is built from a list of measured and predicted phases of these elements, in the same method. Most of those were relaxed by a learned potential and then loosely by DFT, which in a few left the potential's cell as it was.", "In our tests the cohesive energies of 22 transition metals missed by 0.4 eV per atom on average, and a compound carries its elements' errors in proportion.", "The states at the Fermi level are averaged over about 0.1 eV.", "A label such as Mg1 counts that element's sites, in the structure's order.", "The formation energy is relative to hcp Mg, fcc Ag and tetragonal In.", "Our list of phases has no other structure of this formula, so none was compared."], "values": {"formation_energy_eV_per_atom": 0.082, "energy_above_hull_meV_per_atom": 206, "cohesive_energy_eV_per_atom": 2.4, "band_gap_eV": 0.0, "states_at_fermi_level_per_eV_per_atom": 0.32, "unenhanced_sommerfeld_coefficient_mJ_per_K2_per_mol_of_atoms": 0.76, "density_g_per_cm3": 7.09, "volume_Å3_per_atom": 22.67, "magnetic_order": "none", "dimensions_of_bonding": 3, "is_polar": false, "nearest_neighbours_Å": {"Ag–In": 2.71, "Mg–Ag": 2.93}, "neighbours": {"Mg1": "6 Ag (2 at 2.93 and 4 at 3.56 Å, the nearest two 180° apart)", "Mg2": "6 Ag (2 at 2.97 and 4 at 3.58 Å, the nearest two 180° apart) and 8 In at 3.54 Å", "Ag1": "4 In at 2.71 Å and 4 Ag at 2.92 Å", "Ag2": "4 In at 2.85 Å, 5 Ag (2 at 2.92, 2 at 3.34 and 1 at 3.54 Å) and 3 Mg (1 at 2.93 and 2 at 3.58 Å)", "Ag3": "6 In (4 at 2.88 and 2 at 2.90 Å), 3 Mg (1 at 2.97 and 2 at 3.56 Å) and 3 Ag (2 at 3.34 and 1 at 3.46 Å)", "In1": "4 Ag at 2.90 Å and 4 In at 2.93 Å", "In2": "5 Ag (1 at 2.71, 2 at 2.85 and 2 at 2.88 Å), 3 In (1 at 2.93, 1 at 3.04 and 1 at 3.18 Å) and 2 Mg at 3.54 Å"}, "lowest_mixture_of_other_formulas": [{"formula": "MgAg2In", "space_group": "Fm-3m", "share_of_atoms": 0.5, "formation_energy_eV_per_atom": -0.159, "structure_is_from": "the Materials Project"}, {"formula": "AgIn2", "space_group": "Fm-3m", "share_of_atoms": 0.375, "formation_energy_eV_per_atom": -0.066, "structure_is_by_analogy": true}, {"formula": "MgAgIn", "space_group": "P-62m", "share_of_atoms": 0.125, "formation_energy_eV_per_atom": -0.159, "structure_is_from": "Alexandria"}], "energy_above_that_mixture_meV_per_atom": 206}, "structure": {"cell": {"a": 4.648, "b": 6.225, "c": 9.401}, "sites": [["Mg", "1a", 0, 0, 0], ["Mg", "1g", 0, 0.5, 0.5], ["Ag", "1d", 0.5, 0, 0.5], ["Ag", "2q", 0, 0, 0.312], ["Ag", "2r", 0, 0.5, 0.184], ["In", "1f", 0.5, 0.5, 0], ["In", "4v", 0.5, 0.2557, 0.2666]], "relaxed_in": "r²SCAN", "before_relaxation": {"source": "a guess, made by putting other elements into a known structure and scaling its cell", "space_group": "Pmmm", "cell": {"a": 4.562, "b": 5.684, "c": 10.158}, "sites": [["Mg", "1a", 0, 0, 0], ["Mg", "1g", 0, 0.5, 0.5], ["Ag", "1d", 0.5, 0, 0.5], ["Ag", "2q", 0, 0, 0.3192], ["Ag", "2r", 0, 0.5, 0.1683], ["In", "1f", 0.5, 0.5, 0], ["In", "4v", 0.5, 0.2526, 0.2516]]}}, "notes_on_the_results": {"notes": ["The AgIn₂ in the mixture lies 19 meV per atom below a measured form, which is in space group I4/mcm (COD 1509415).", "No lower state came from starting with parallel spins."]}, "run_times": {"relaxation_and_ground_state": ["The learned potential PET-MAD, first guess at the structure, which DFT may not use (12 atoms): 13 s on 4 vCPUs (AMD EPYC).", "r²SCAN single point, 4 runs (12 atoms): from 11 s (120 k-points, light settings) to 20 s (36 k-points, spin-polarised) on 4 vCPUs (AMD EPYC), summing to 69 s.", "r²SCAN single point (12 atoms, 336 k-points): 10 s on 16 vCPUs (AMD EPYC).", "r²SCAN relaxation, 2 runs (12 atoms): 16 s (144 k-points, 8 steps) and 31 s (336 k-points, 7 steps) on 16 vCPUs (AMD EPYC).", "r²SCAN single point with band energies (12 atoms, 180 k-points, bands at 170 k-points): 12 s on 16 vCPUs (AMD EPYC).", "Together these used 24 vCPU-minutes."]}}